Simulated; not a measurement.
{"formula": "LiTaO3", "space_group": "Pnma", "property": "point defect", "of": {"defect": "Li vacancy"}, "method": {"name": "HSE06 supercell at one k-point, with the atoms held where r²SCAN left them after a search in PBEsol, and corrected for its size", "program": "VASP 6.6.1, with our DFT code for the band gap and the permittivities, and pydefect 0.10.1 for the correction", "known_error": "This sort of defect wasn't checked systematically, but donors' levels deeper than 0.1 eV were 0.3 eV from measured ones on average, and anion vacancies' 0.5 eV; it binds localised holes less deeply than our study in r²SCAN, by up to 2 eV in the widest gaps."}, "notes": ["Charges from +1 to −1 were calculated, in a supercell of 80 atoms whose images lie 9.9 Å apart. There, at one mean-value k-point, away from Γ, VASP relaxed eight defect structures with PBEsol, and then, with r²SCAN, the best at each charge that the defect held. A relaxation stops, often at its first step in the second functional, once it is predicted to gain under 4 meV more in the first or 8 meV in the second, and that gain is counted. One that runs out of steps may have up to 50 meV left. The size correction (after Kumagai and Oba) uses a static permittivity of 19 to 76 by axis.", "VASP then ran HSE06 on three of the defect's structures and on the perfect cell, with the atoms held. Those are the states that were stable in r²SCAN or might become so, and the hybrid hasn't tested any other charge. The valence-band top is the perfect cell's highest level, moved by r²SCAN's step from its k-point to the true top, and the gap of 4.2 eV is HSE06's by our DFT code. These values leave out spin–orbit coupling, which hardly changes the ground state's gap.", "Only the nearest neighbours are listed, so longer bonds may be left out.", "In such a compound of Ta, HSE06's gap may be too wide as well as too narrow, and the levels' depths err with it.", "The remaining notes are on the crystal's structure and ground state.", "In a wide-gap oxide of Ti, V, Nb, Ta, Mo or W, the gap in r²SCAN is typically 0 to 15% below the measured edge of absorption, by our tests."], "caution": "Some of these results are doubtful; see the notes after them.", "structure": {"cell": {"a": 5.076, "b": 8.499, "c": 4.702}, "sites": [["Li", "4a", 0, 0, 0], ["Ta", "4c", 0.0564, 0.25, 0.4431], ["O", "4c", 0.3917, 0.25, 0.6924], ["O", "8d", 0.2022, 0.6023, 0.7068]], "relaxed_in": "r²SCAN", "starting_structure": "a calculated one from the Materials Project"}, "values": {"host_band_gap_eV": 4.24, "stable_charges": null, "transition_levels": [{"charges": "+1/0", "above_valence_band_eV": null, "below_conduction_band_eV": null}, {"charges": "0/-1", "above_valence_band_eV": null, "below_conduction_band_eV": null}]}, "ground_state": {"method": "r²SCAN", "program": "our DFT code", "energy_above_hull_meV_per_atom": 111, "magnetic_order": "none"}, "notes_on_the_results": {"notes": ["The study in r²SCAN has these doubts. With the Fermi level at the valence-band top, Ta on Li's site and a distant vacancy of Ta together cost 4.2 eV less, so there this vacancy may turn into such a pair. A hole traps itself beside it by 0.71 eV, and in the perfect crystal by 0.63 eV, so the defect hardly binds it, and the energy and levels at a charge of 0 aren't counted. The hybrid ran only on its structures, so a level beside a charge of 0 isn't settled here either.", "As the Fermi level rises through the gap, the defect's charge seems to go from +1 to 0, then −1. (+1/0) isn't settled, and came out 0.58 eV above the valence-band top and 3.66 eV below the conduction-band bottom. (0/−1) isn't settled, and came out 0.60 eV above the valence-band top and 3.64 eV below the conduction-band bottom.", "Counting from the valence-band top, the study from r²SCAN's energies, in the same gap, has (+1/0) unsettled at 0.28 eV; (0/−1) at 0.71 eV. That study's energy at a charge of 0 isn't plain r²SCAN's, whose self-interaction tends to spread a carrier. The trapped hole's energy is taken from its orbital, as calculated in the same structure without that carrier. Not all of that study's levels are settled.", "At a charge of −1, its 4 nearest O (at first 1.93 to 2.00 Å away) move about 0.05 Å outwards. At a charge of 0, with one unpaired electron and 64% of the atoms' spin on one O, its 4 nearest O (at first 1.93 to 2.00 Å away) move about 0.05 Å outwards. At a charge of +1, one O atom nearby moves 1.0 Å, and then has 1 O at 1.50 Å.", "At a charge of +1, HSE06 leaves a force of 1.0 eV/Å, net of any in the perfect cell, on an atom, so that state might gain up to some tenths of an eV by relaxing. With self-interaction taken out, the study in r²SCAN traps a hole 0.71 eV from the valence-band top, at a charge of 0. Methods can differ by half an eV or more on such a carrier, even on one structure.", "The remaining notes are on the crystal's structure and ground state.", "The crystal lies 111 meV per atom above another structure of this formula, a measured one (COD 2101846) in space group R3c."]}, "run_times": {"this_property": ["Our DFT code, r²SCAN single point (20 atoms, 48 k-points): 11 s on 4 vCPUs (AMD EPYC).", "Our DFT code, HSE06 single point (20 atoms, 32 k-points): 26 s on 16 vCPUs (AMD EPYC).", "Our DFT code, r²SCAN single point with band energies (20 atoms, 108 k-points, bands at 4 k-points): 16 s on 4 vCPUs (Intel Xeon Platinum 8488C).", "Our DFT code, r²SCAN DFPT Γ-point phonons, permittivity and Born charges with their ground state (20 atoms, 48 k-points, 192-point k-mesh for the field's response in a reduced basis): 4.0 min on 16 vCPUs (AMD EPYC).", "pydefect, finite-size charge corrections, 17 runs: 2 to 3 s each on 4 vCPUs, summing to 36 s.", "Its runs, timed or not, include those on the perfect crystal, and the semilocal search for the defect's structures."]}}